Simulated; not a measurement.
{"formula": "CaBiMnO5", "space_group": "P2_1/c", "property": "band gap", "method": {"name": "HSE06, without phonons or spin–orbit coupling, but for the values that name the coupling", "program": "dft", "known_error": "In our tests on 44 magnetic insulators of 3d metals, HSE06 missed the measured gap, mostly an edge of absorption, by 0.7 eV on average, and was usually too wide."}, "notes": ["The least direct gap is taken within one spin.", "Excitations within a partly filled d shell can absorb light far below this gap.", "That is with the moments along c, and is only an estimate, since a magnet's band edges may be other states in the two methods.", "Coordinates of k are in the reciprocal axes of the conventional cell.", "The remaining notes are on the crystal's structure and ground state.", "r²SCAN+U can choose the wrong magnetic order, or give one to a crystal that really has none."], "caution": "The crystal's structure or ground state is in some doubt; see the notes after the results.", "structure": {"cell": {"a": 5.676, "b": 11.724, "c": 8.02, "beta": 109.59}, "sites": [["Ca", "4e", 0.0498, 0.0921, 0.1915], ["Bi", "4e", 0.461, 0.0956, 0.8306], ["Mn", "4e", 0.3275, 0.6453, 0.0208], ["O", "4e", 0.193, 0.7245, 0.5064], ["O", "4e", 0.2588, 0.5632, 0.1742], ["O", "4e", 0.272, 0.0222, 0.0133], ["O", "4e", 0.2478, 0.5779, 0.8236], ["O", "4e", 0.3681, 0.1782, 0.4151]], "relaxed_in": "r²SCAN+U (U = 1.7 eV on Mn)", "starting_structure": "a calculated one from the Materials Project"}, "values": {"band_gap_eV": 2.68, "gap_type": "indirect", "valence_top_at": "Γ", "conduction_bottom_at": "zone-boundary point k = (0.5, 0, 0)", "least_direct_gap_eV": 2.74, "least_direct_gap_at": "zone-boundary point k = (0.5, 0, 0)", "band_gap_with_spin_orbit_eV": 2.65, "sizes_of_the_largest_moments_within_atomic_spheres_μB": {"Mn": 1.55}}, "ground_state": {"method": "r²SCAN+U", "program": "dft", "energy_above_hull_meV_per_atom": 112, "band_gap_eV": 1.56, "band_gap_with_spin_orbit_eV": 1.53, "magnetic_order": "ferromagnetic", "kind_of_order_is_decided_in_this_method": false}, "notes_on_the_results": {"notes": ["Both edges belong to the majority spin.", "The gap with spin–orbit coupling is HSE06's, less the 0.03 eV that the coupling takes from the gap in r²SCAN+U on this structure.", "The remaining notes are on the crystal's structure and ground state.", "The magnetic order is undecided, since the lowest states are too close to rank with confidence."]}, "run_times": {"this_property": ["HSE06 single point with band energies (32 atoms, 18 k-points, bands at 8 k-points, spin-polarised): 91 s on 32 vCPUs (Intel Xeon)."]}}